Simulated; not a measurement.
{"material": "amorphous SiO₂/largely crystalline HfO₂ with an oxide layer of 75% Li and 25% Sc", "family": "dipole layers between amorphous silica and largely crystalline hafnia", "design": {"dopant": "Li", "codopant": "Sc", "share": 25}, "added_cations_1e14_per_cm2": {"Li": 5.44, "Sc": 1.81}, "method": "Learned potentials made this structure. NEP89 quenched the two films, and PET-MAD relaxed them, and then, with every mass set to 25 u, melted the middle of the stack at 5000 K, held it at 3200 K for 4.5 ps, cooled it to 1400 K in 9 ps and then to 100 K, and relaxed it. r²SCAN at 500 eV (PAW, Γ point, dipole correction) then relaxed it for up to 12 steps, towards 0.12 eV/Å. Atoms tagged 0 stayed where the potentials put them, and those tagged 2 moved as one body. The undoped stacks' and crystalline oxides' values were calculated beforehand in the DFT code, with the same PAW files. A threshold shift is the vacuum step of a blank, which is the same stack with a layer of HfO₂, less this stack's.", "check_against_measurements": "This method missed its check: for six elements, differences between mean shifts were 0.32 V off, where 0.25 was allowed and predicting no change gives 0.44. That supports a large change's direction, and not its size. The other quantities are unchecked. No measured shift was compared for Li. Measured with Sc alone, in other stacks: −0.05 V for a whole film of its oxide, with fixed charge taken out (Adachi et al., ECS Transactions 11(4), 157, 2007).", "limits": "There is no silicon channel, gate metal or fixed charge, and the layer was put at the interface by hand. The potentials have no explicit long-range electrostatics. PET-MAD's energies favour large dipoles more than r²SCAN's do, so it probably exaggerates differences between layers. The slab's free faces can set its gap. The melt's height is fixed by an assumed volume for each oxide, which the added thickness mostly repeats.", "note": "This is one small glass. Its step scatters from glass to glass by 0.6 to 1.2 V, depending on the layer, so only the mean of many is a prediction. A state's shares are as the DFT code divides it among the atoms, and another division would give other shares.", "zero_of_the_shifts": "The blank only adds HfO₂ to HfO₂, which should shift nothing, yet its vacuum step lies 0.26 ± 0.05 V from that of the stack with no layer, for an unknown cause. So the zero of these shifts is unsure by about that much, and those from the blank were mostly more negative than the measured ones.", "threshold_shift_of_all_cells_V": {"mean": -0.676, "standard_error": 0.066, "cells": 127, "mean_from_the_stack_with_no_layer": -0.414}, "r2SCAN": {"vacuum_step_hafnia_less_silica_eV": -1.044, "slab_gap_eV": 4.273, "highest_filled_state_shares": {"Si": 0.01, "O": 0.95, "Hf": 0.04, "Li": 0.0, "Sc": 0.0}, "lowest_empty_state_shares": {"Si": 0.0, "O": 0.46, "Hf": 0.53, "Li": 0.0, "Sc": 0.0}, "threshold_shift_V": -0.496, "largest_force_left_eV_per_angstrom": 0.445, "dopants": {"Li": {"effective_coordination_number": 3.45, "oxygen_bond_angstrom": 1.991, "share_of_its_oxygens_on_Si": 0.74, "share_of_its_oxygens_on_Hf": 0.63}, "Sc": {"effective_coordination_number": 4.81, "oxygen_bond_angstrom": 2.082, "share_of_its_oxygens_on_Si": 0.45, "share_of_its_oxygens_on_Hf": 0.55}}, "Si_O_Si_bridges": 39, "oxygens_on_one_Si": 19, "O_O_bonds": 0}, "structure_from_the_learned_potentials": {"cell_angstrom": [10.5, 10.5, 28.0], "elements": "Si O Si O O O O Si Si Si O Si Si O O O O O Si O O O Si Si O O Si O O Si Si O Si O O O O O Si O O Si O O O O O Si Si O O O O Si Si O O O O O O Si Si O O O O Si O Si O O O Hf Hf O Hf Hf O Hf Hf O O O O O O O O O Hf Hf Hf O O O O O O O Hf Hf Hf Hf O O O O Hf O O O Hf O O Hf O O O O O Hf O O O O O Hf O O O O Hf O Hf Hf Hf Hf O O O O O Hf O Li Li O Li O Li Sc O Li O Li Sc O", "tags": "11111001000011011001110101010110000100111000010100101100000111001011101122211121121121111122211112121112121211111212221211212212111211111211122111111111111111", "positions_angstrom": [[6.244, 6.681, 9.712], [10.172, 8.217, 11.027], [0.851, 3.674, 10.698], [3.388, 0.697, 12.023], [7.057, 0.647, 9.437], [4.228, 0.771, 6.05], [3.615, 0.023, 8.405], [8.426, 3.956, 10.954], [8.544, 1.323, 6.166], [1.654, 8.799, 6.671], [7.317, 7.693, 6.148], [6.32, 3.353, 6.203], [7.587, 4.752, 13.769], [7.701, 3.769, 12.436], [10.498, 6.438, 8.592], [8.856, 5.677, 13.989], [9.82, 3.133, 10.79], [3.289, 8.769, 6.501], [4.272, 9.977, 7.02], [7.336, 10.236, 14.599], [0.626, 0.096, 12.268], [6.234, 5.659, 13.306], [1.027, 1.058, 5.882], [6.441, 2.153, 9.249], [3.034, 5.487, 8.067], [5.148, 2.015, 10.3], [7.544, 6.204, 6.79], [8.79, 5.509, 10.814], [8.376, 9.32, 8.031], [4.897, 1.332, 11.815], [9.29, 1.888, 16.351], [3.107, 3.1, 7.177], [0.102, 6.146, 7.012], [7.594, 2.522, 5.618], [7.888, 10.376, 5.751], [10.115, 0.495, 16.118], [9.104, 5.886, 6.483], [1.35, 9.315, 8.212], [1.852, 1.012, 11.6], [9.622, 0.016, 10.08], [0.943, 5.058, 11.52], [2.081, 4.222, 7.712], [1.308, 1.248, 7.487], [0.946, 4.78, 6.704], [2.177, 1.953, 5.104], [1.658, 2.603, 11.665], [8.712, 1.345, 7.811], [7.043, 9.791, 13.08], [7.343, 9.203, 6.751], [6.665, 4.953, 6.21], [8.096, 9.483, 17.791], [1.139, 9.95, 5.624], [5.927, 0.184, 12.299], [3.452, 6.174, 9.462], [8.544, 0.18, 8.935], [5.803, 9.532, 7.142], [6.145, 2.661, 7.681], [0.892, 7.412, 6.362], [7.179, 6.339, 8.369], [6.962, 3.917, 14.999], [1.394, 3.716, 9.145], [9.854, 9.733, 11.539], [2.012, 0.276, 8.599], [4.918, 3.121, 5.366], [3.557, 4.957, 10.601], [10.025, 1.533, 5.522], [1.687, 0.644, 10.059], [5.372, 7.111, 13.427], [7.478, 3.215, 9.867], [3.613, 2.255, 5.876], [6.129, 5.298, 10.523], [6.511, 8.255, 13.292], [2.12, 9.781, 21.048], [9.126, 8.11, 22.178], [0.387, 5.673, 20.569], [0.577, 8.996, 18.299], [9.021, 2.748, 19.986], [0.239, 4.17, 17.404], [9.135, 4.684, 21.075], [3.15, 5.429, 15.292], [5.488, 7.27, 18.101], [7.376, 6.865, 22.306], [4.468, 7.06, 14.739], [7.395, 1.432, 19.839], [5.624, 1.718, 21.752], [2.48, 7.142, 16.43], [5.744, 5.612, 16.999], [3.855, 3.555, 15.869], [2.59, 0.402, 17.177], [3.766, 6.226, 18.656], [3.867, 0.382, 21.585], [7.368, 0.382, 21.596], [5.623, 8.118, 22.171], [5.763, 8.641, 16.613], [3.868, 3.797, 19.558], [5.64, 2.687, 17.914], [9.674, 7.447, 16.398], [3.878, 9.304, 22.888], [7.421, 6.752, 18.667], [9.126, 1.714, 21.768], [0.759, 0.48, 17.836], [2.45, 6.195, 12.114], [3.808, 2.114, 17.272], [3.886, 5.676, 20.568], [0.517, 6.111, 18.54], [2.125, 1.718, 21.75], [8.823, 4.66, 17.314], [2.115, 7.211, 20.371], [6.956, 4.074, 17.051], [3.862, 1.37, 19.698], [7.686, 1.807, 16.418], [7.147, 7.81, 10.373], [2.166, 2.828, 20.038], [5.637, 4.69, 21.065], [9.709, 2.172, 17.947], [0.365, 0.38, 21.595], [5.617, 7.21, 20.365], [3.876, 6.863, 22.309], [5.06, 2.648, 12.747], [0.372, 9.3, 22.896], [4.912, 0.667, 16.199], [6.813, 10.374, 16.477], [7.366, 9.303, 22.896], [1.915, 9.405, 15.135], [2.136, 4.688, 21.066], [0.377, 6.859, 22.315], [7.371, 3.9, 19.377], [7.391, 5.674, 20.568], [0.328, 3.772, 19.574], [10.04, 3.066, 15.583], [4.778, 7.037, 9.139], [5.625, 9.783, 21.036], [5.018, 4.52, 11.944], [1.878, 2.688, 17.908], [0.792, 7.809, 15.182], [9.121, 7.881, 18.226], [5.626, 2.792, 20.005], [2.122, 8.113, 22.176], [3.482, 4.822, 13.307], [10.044, 8.416, 13.823], [0.515, 1.144, 19.758], [9.129, 7.207, 20.37], [9.12, 9.777, 21.05], [2.176, 7.573, 18.366], [2.417, 7.137, 10.244], [9.734, 6.851, 12.648], [5.244, 2.825, 14.653], [1.668, 6.539, 13.887], [0.34, 10.289, 14.319], [4.447, 6.941, 12.115], [10.408, 4.578, 14.558], [8.943, 7.103, 9.78], [8.431, 9.941, 12.265], [0.989, 7.895, 9.51], [3.784, 8.725, 18.175], [8.577, 7.542, 14.805], [3.671, 9.385, 16.25], [1.309, 4.918, 15.909]]}, "structure_after_r2SCAN": {"cell_angstrom": [10.5, 10.5, 28.0], "elements": "Si O Si O O O O Si Si Si O Si Si O O O O O Si O O O Si Si O O Si O O Si Si O Si O O O O O Si O O Si O O O O O Si Si O O O O Si Si O O O O O O Si Si O O O O Si O Si O O O Hf Hf O Hf Hf O Hf Hf O O O O O O O O O Hf Hf Hf O O O O O O O Hf Hf Hf Hf O O O O Hf O O O Hf O O Hf O O O O O Hf O O O O O Hf O O O O Hf O Hf Hf Hf Hf O O O O O Hf O Li Li O Li O Li Sc O Li O Li Sc O", "tags": "11111001000011011001110101010110000100111000010100101100000111001011101122211121121121111122211112121112121211111212221211212212111211111211122111111111111111", "positions_angstrom": [[6.226, 6.785, 9.657], [10.196, 8.227, 10.954], [0.829, 3.886, 10.708], [3.336, 0.909, 11.98], [7.064, 0.716, 9.447], [4.228, 0.771, 6.05], [3.615, 0.023, 8.405], [8.376, 4.169, 10.898], [8.544, 1.323, 6.166], [1.654, 8.799, 6.671], [7.317, 7.693, 6.148], [6.32, 3.353, 6.203], [7.577, 5.125, 13.64], [7.629, 4.037, 12.391], [10.498, 6.438, 8.592], [8.866, 6.044, 13.77], [9.792, 3.375, 10.814], [3.289, 8.769, 6.501], [4.272, 9.977, 7.02], [7.365, 10.655, 14.443], [0.608, 0.352, 12.211], [6.205, 6.004, 13.176], [1.027, 1.058, 5.882], [6.466, 2.219, 9.25], [3.034, 5.487, 8.067], [5.141, 2.164, 10.268], [7.544, 6.204, 6.79], [8.756, 5.724, 10.757], [8.376, 9.32, 8.031], [4.828, 1.539, 11.774], [9.237, 2.488, 16.159], [3.107, 3.1, 7.177], [0.102, 6.146, 7.012], [7.594, 2.522, 5.618], [7.888, 10.376, 5.751], [10.151, 1.142, 15.933], [9.104, 5.886, 6.483], [1.35, 9.315, 8.212], [1.806, 1.219, 11.531], [9.645, -0.066, 10.044], [0.946, 5.294, 11.519], [2.081, 4.222, 7.712], [1.308, 1.248, 7.487], [0.946, 4.78, 6.704], [2.177, 1.953, 5.104], [1.633, 2.815, 11.667], [8.712, 1.345, 7.811], [7.043, 10.092, 12.966], [7.343, 9.203, 6.751], [6.665, 4.953, 6.21], [8.088, 10.017, 17.568], [1.139, 9.95, 5.624], [5.821, 0.379, 12.264], [3.463, 6.282, 9.378], [8.544, 0.18, 8.935], [5.803, 9.532, 7.142], [6.145, 2.661, 7.681], [0.892, 7.412, 6.362], [7.179, 6.339, 8.369], [6.94, 4.4, 14.929], [1.394, 3.807, 9.168], [9.885, 9.678, 11.76], [2.012, 0.276, 8.599], [4.918, 3.121, 5.366], [3.551, 5.16, 10.613], [10.025, 1.533, 5.522], [1.71, 0.839, 9.999], [5.374, 7.474, 13.281], [7.47, 3.343, 9.835], [3.613, 2.255, 5.876], [6.098, 5.432, 10.51], [6.603, 8.535, 13.268], [2.064, 10.456, 20.845], [9.07, 8.785, 21.976], [0.331, 6.348, 20.367], [0.512, 9.643, 18.106], [8.981, 3.407, 19.802], [0.156, 4.8, 17.213], [9.08, 5.359, 20.873], [3.195, 5.929, 15.206], [5.421, 7.903, 17.9], [7.321, 7.54, 22.103], [4.462, 7.484, 14.594], [7.354, 2.104, 19.649], [5.568, 2.392, 21.55], [2.371, 7.826, 16.197], [5.621, 6.212, 16.818], [3.854, 4.071, 15.777], [2.527, 0.976, 16.966], [3.684, 6.873, 18.441], [3.811, 1.057, 21.382], [7.312, 1.056, 21.394], [5.568, 8.793, 21.969], [5.667, 9.228, 16.403], [3.816, 4.454, 19.374], [5.619, 3.302, 17.76], [9.693, 8.126, 16.03], [3.823, 9.979, 22.686], [7.363, 7.357, 18.444], [9.071, 2.389, 21.566], [0.72, 1.136, 17.676], [2.473, 6.523, 11.985], [3.775, 2.654, 17.171], [3.831, 6.351, 20.366], [0.405, 6.813, 18.327], [2.07, 2.393, 21.548], [8.768, 5.368, 17.112], [2.059, 7.886, 20.169], [6.888, 4.73, 16.924], [3.807, 2.024, 19.479], [7.654, 2.298, 16.228], [7.099, 7.952, 10.275], [2.106, 3.504, 19.848], [5.581, 5.365, 20.863], [9.634, 2.83, 17.749], [0.31, 1.055, 21.393], [5.561, 7.885, 20.163], [3.82, 7.538, 22.106], [4.984, 2.85, 12.729], [0.316, 9.975, 22.694], [4.904, 1.274, 16.011], [6.811, 10.893, 16.28], [7.31, 9.978, 22.694], [1.94, 10.034, 14.792], [2.08, 5.363, 20.864], [0.321, 7.534, 22.112], [7.327, 4.566, 19.183], [7.336, 6.349, 20.365], [0.28, 4.46, 19.359], [9.958, 3.689, 15.399], [4.79, 7.111, 9.007], [5.57, 10.458, 20.834], [5.001, 4.712, 11.96], [1.819, 3.246, 17.748], [0.824, 8.437, 14.834], [9.125, 8.398, 17.923], [5.586, 3.47, 19.822], [2.067, 8.788, 21.974], [3.492, 5.221, 13.268], [10.072, 8.891, 13.303], [0.418, 1.844, 19.578], [9.073, 7.882, 20.168], [9.064, 10.452, 20.848], [2.105, 8.241, 18.147], [2.445, 7.309, 10.086], [9.833, 6.619, 12.16], [5.263, 2.982, 14.673], [1.639, 7.005, 13.709], [0.589, 11.243, 14.221], [4.426, 7.361, 11.987], [10.524, 5.095, 14.346], [8.912, 7.329, 9.659], [8.341, 10.198, 12.063], [0.932, 7.952, 9.47], [3.73, 9.366, 17.988], [8.567, 7.92, 14.338], [3.628, 10.005, 16.033], [1.346, 5.453, 15.8]]}, "run_times": ["melt and quench of 2 cells with the learned potential PET-MAD, 64 runs (158 atoms): 2,094 to 6,253 s each on 4 vCPUs (AMD EPYC, Intel Xeon).", "r²SCAN relaxation, 127 runs (158 atoms): 86 to 1,004 s each on 16 vCPUs (AMD EPYC, Intel Xeon).", "HSE06 single point, 4 runs (158 atoms): 359 to 595 s each on 16 vCPUs (AMD EPYC, Intel Xeon)."]}